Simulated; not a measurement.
{"formula": "BaAlNbO5", "space_group": "C2/c", "property": "Seebeck coefficient against doping and temperature", "of": {"carriers": "holes"}, "method": {"name": "Boltzmann equation at a constant relaxation time, on HSE06's bands with spin–orbit coupling, as our own script fitted them to its levels and r²SCAN's", "program": "The DFT code and BoltzTraP2 26.3.1", "known_error": "In our only tests with gaps over 1 eV in r²SCAN, on three oxides and TiCoSb, whose gaps reach 2.2 eV, it fell short of all 14 measured coefficients, typically by a third."}, "notes": ["BoltzTraP2 interpolated the bands from 572 k-points that symmetry leaves distinct, and misses further points near the edges by about 1 meV.", "Each mass is that of one parabolic band with as many holes and the same conductivity or Seebeck coefficient.", "The values without an axis are for grains of all orientations side by side. In so low a symmetry the axes are the conductivity's principal ones, which are found anew at each doping and temperature.", "While one sign of carrier conducts, the coefficient depends on how the relaxation time changes with energy, and not on its length. The second set of values has scattering in proportion to the density of states, which in doped crystals missed measurements by more, nearly always falling short, and sometimes had the wrong sign.", "Doping only moves the Fermi level in the static crystal's bands, which is crude at 10²¹ per cm³. Phonon drag and polarons are left out, and whether the crystal can be so doped or so heated isn't calculated.", "The remaining notes are on the crystal's structure and ground state.", "In a wide-gap oxide of Ti, V, Nb, Ta, Mo or W, the gap in r²SCAN is typically 0 to 15% below the measured edge of absorption, by our tests."], "caution": "Some of these results are doubtful; see the notes after them.", "structure": {"cell": {"a": 7.042, "b": 9.358, "c": 7.524, "beta": 114.39}, "sites": [["Ba", "4e", 0, 0.3321, 0.25], ["Al", "4e", 0, 0.6898, 0.25], ["Nb", "4a", 0, 0, 0], ["O", "4e", 0, 0.0556, 0.25], ["O", "8f", 0.0856, 0.1989, 0.605], ["O", "8f", 0.204, 0.4281, 0.8987]], "relaxed_in": "r²SCAN", "starting_structure": "a guess, made by putting other elements into a known structure and scaling its cell"}, "values": {"net_doping_per_cm3": [1e+18, 1e+19, 1e+20, 1e+21], "seebeck_coefficient_microvolt_per_K": {"300 K": [700, 502, 308, 136], "600 K": [782, 584, 386, 192], "900 K": [820, 622, 424, 227]}, "seebeck_coefficient_with_scattering_by_density_of_states_microvolt_per_K": {"300 K": [610, 412, 222, 77], "600 K": [720, 522, 326, 144], "900 K": [774, 576, 378, 186]}, "seebeck_coefficient_by_axis_microvolt_per_K": {"best conducting": {"300 K": [712, 514, 320, 143], "600 K": [788, 590, 392, 196], "900 K": [821, 622, 424, 226]}, "second": {"300 K": [678, 480, 287, 121], "600 K": [773, 575, 378, 188], "900 K": [824, 625, 427, 234]}, "third": {"300 K": [674, 476, 283, 114], "600 K": [762, 564, 366, 175], "900 K": [813, 614, 417, 223]}}, "conductivity_over_relaxation_time_1e18_per_ohm_m_s": {"300 K": [0.013, 0.13, 1.2, 12], "600 K": [0.0097, 0.097, 0.96, 8.9], "900 K": [0.0075, 0.075, 0.75, 7.0]}, "conductivity_over_relaxation_time_by_axis_1e18_per_ohm_m_s": {"best conducting": {"300 K": [0.025, 0.25, 2.5, 24], "600 K": [0.021, 0.21, 2.0, 19], "900 K": [0.016, 0.16, 1.6, 15]}, "second": {"300 K": [0.0066, 0.066, 0.64, 5.2], "600 K": [0.0045, 0.045, 0.44, 3.9], "900 K": [0.0034, 0.034, 0.34, 3.1]}, "third": {"300 K": [0.0065, 0.065, 0.63, 5.0], "600 K": [0.0042, 0.042, 0.41, 3.5], "900 K": [0.003, 0.03, 0.3, 2.7]}}, "fermi_level_below_the_valence_band_top_eV": {"300 K": [-0.14, -0.08, -0.02, 0.06], "600 K": [-0.35, -0.23, -0.11, 0.02], "900 K": [-0.58, -0.4, -0.22, -0.03]}, "conductivity_mass_in_electron_masses": {"300 K": [2.2, 2.2, 2.3, 2.4], "600 K": [2.9, 2.9, 2.9, 3.2], "900 K": [3.7, 3.7, 3.8, 4.0]}, "seebeck_mass_in_electron_masses": {"300 K": [4.9, 4.9, 5.0, 5.3], "600 K": [4.7, 4.7, 4.7, 4.5], "900 K": [4.2, 4.2, 4.2, 4.0]}, "highest_power_factor_over_relaxation_time_1e10_W_per_m_K2_s": {"300 K": 21, "600 K": 33, "900 K": 36}, "doping_at_that_power_factor_per_cm3": {"300 K": 8e+20, "600 K": 1e+21, "900 K": 1e+21}, "seebeck_coefficient_at_that_power_factor_microvolt_per_K": {"300 K": 152, "600 K": 192, "900 K": 227}, "gap_of_these_bands_eV": 4.47}, "ground_state": {"method": "r²SCAN", "program": "dft", "energy_above_hull_meV_per_atom": 56, "magnetic_order": "none"}, "notes_on_the_results": {"notes": ["The bands are r²SCAN's, corrected by a fit to HSE06's own levels at 40 k-points. Near the edges the fit misses a point that is left out of it by about 2 meV, on average.", "The bands have a gap of 4.47 eV, against a gap of 3.46 eV in r²SCAN with spin–orbit coupling.", "Within 0.3 eV of their top, the valence bands have maxima at a point near k = (0.47, 0, −0.13) (2 valleys), at the zone-boundary point k = (0, 1, 0) (one valley, 0.04 eV lower), at the zone-boundary point k = (0.5, 0.5, 0) (2 valleys, 0.15 eV lower), at a point near k = (0.5, 0, −0.45) (2 valleys, 0.20 eV lower) and further off at other points. Here k is in the reciprocal axes of the conventional cell. Valleys with a barrier of under 15 meV between them count as one.", "The highest power factor is sought among the dopings of 10¹⁷ to 10²¹ per cm³ that give the coefficient the carriers' own sign, and leave the Fermi level within 0.5 eV of the gap. At 600 and 900 K it is still rising at one of those limits."]}, "run_times": {"this_property": ["r²SCAN+SOC single point with band energies, 9 runs (16 atoms, 45 k-points): from 15 s (bands at 10 k-points) to 55 s (bands at 88 k-points) on 16 vCPUs (Intel Xeon), summing to 5.1 min.", "Gaussian-process model of a hybrid's correction to the bands, 3 runs: 5 to 7 s each on 4 vCPUs (Intel Xeon), summing to 18 s.", "HSE06+SOC single point with band energies, 2 runs (16 atoms, 3×3×3 k-mesh, light settings): 96 s (bands at 12 k-points) and 1.9 min (bands at 18 k-points) on 16 vCPUs (Intel Xeon).", "BoltzTraP2, band interpolation and Boltzmann transport (16 atoms, 15 bands, 572 irreducible k-points): 10 s on 4 vCPUs (Intel Xeon).", "BoltzTraP2, band interpolation and search for valleys (16 atoms, 15 bands, 572 irreducible k-points): 5 s on 4 vCPUs (Intel Xeon).", "Together these used 2.3 vCPU-hours."]}}